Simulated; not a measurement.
{"formula": "RbGdO2", "space_group": "R-3m", "property": "band gap", "method": {"name": "HSE06, without phonons or spin–orbit coupling", "program": "dft"}, "notes": ["Whether the gap is direct is judged in the zone of the magnetic cell, which is twice as large as the crystal's primitive cell and folds its bands.", "HSE06 with spin–orbit coupling isn't set up here for magnets.", "The remaining notes are on the crystal's structure and ground state.", "r²SCAN can choose the wrong magnetic order, or give one to a crystal that really has none."], "structure": {"cell": {"a": 3.542, "c": 19.568}, "sites": [["Rb", "3a", 0, 0, 0], ["Gd", "3b", 0, 0, 0.5], ["O", "6c", 0, 0, 0.2261]], "relaxed_in": "r²SCAN", "starting_structure": "a measured one from the Crystallography Open Database"}, "values": {"band_gap_eV": 4.95, "gap_type": "indirect", "least_direct_gap_eV": 5.01, "band_gap_with_spin_orbit_eV": null}, "ground_state": {"method": "r²SCAN", "program": "dft", "energy_above_hull_meV_per_atom": 0, "band_gap_eV": 3.84, "magnetic_order": "antiferromagnetic"}, "notes_on_the_results": {"on_the_method": {"known_error": "In our tests on crystals other than halides to which it gave 4 to 6 eV, HSE06 missed 14 measured band gaps by 0.4 eV on average, nearly always too narrow, and 28 edges of absorption by as much, either way."}}, "run_times": {"this_property": ["HSE06 single point with band energies (8 atoms, 36 k-points, bands at 4 k-points, spin-polarised): 18 s on 16 vCPUs (AMD EPYC)."]}}